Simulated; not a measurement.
{"formula": "Sr2NF", "space_group": "Fd-3m", "property": "point defect", "of": {"defect": "La on Sr's site"}, "method": {"name": "HSE06 supercell at one k-point, with the atoms held where r²SCAN left them after a search in PBEsol, and corrected for its size", "program": "VASP 6.6.1, with our DFT code for the band gap and the permittivities, and pydefect 0.10.1 for the correction", "known_error": "Twenty donors' levels were 0.13 eV from measured ones on average, but the eight deeper than 0.1 eV were 0.3 off and the worst 1.2."}, "notes": ["This La has its usual valence at a charge of +1, so at −1 and −2 the last electrons may be trapped on the host's atoms beside it. Only the nearest neighbours are listed, so longer bonds may be left out.", "The remaining notes are on the crystal's structure and ground state.", "The gap in r²SCAN is typically 20 to 30% too narrow, by our tests."], "caution": "Some of these results are doubtful; see the notes after them.", "values": {"host_band_gap_eV": 2.45, "stable_charges": null, "transition_levels": [{"charges": "+1/-1", "above_valence_band_eV": null, "below_conduction_band_eV": null}, {"charges": "-1/-2", "above_valence_band_eV": null, "below_conduction_band_eV": null}]}, "structure": {"origin_choice": 2, "cell": {"a": 10.644}, "sites": [["Sr", "32e", 0.2411, 0.2411, 0.2411], ["N", "16c", 0, 0, 0], ["F", "16d", 0.5, 0.5, 0.5]], "relaxed_in": "r²SCAN", "starting_structure": "a calculated one from the Open Quantum Materials Database"}, "ground_state": {"method": "r²SCAN", "program": "our DFT code", "energy_above_hull_meV_per_atom": 0, "magnetic_order": "none"}, "notes_on_the_results": {"notes": ["Charges from +1 to −3 were calculated, in a supercell of 64 atoms whose images lie 10.6 Å apart. There, at one mean-value k-point, away from Γ, VASP relaxed 20 defect structures with PBEsol, and then, with r²SCAN, the best at each charge that the defect held. A relaxation stops, often at its first step in the second functional, once it is predicted to gain under 4 meV more in the first or 8 meV in the second, and that gain is counted. One that runs out of steps may have up to 50 meV left. The size correction (after Kumagai and Oba) uses a static permittivity of 21.", "VASP then ran HSE06 on four of the defect's structures and on the perfect cell, with the atoms held. Those are the states that were stable in r²SCAN or might become so, and the hybrid hasn't tested any other charge. The valence-band top is the perfect cell's highest level, moved by r²SCAN's step from its k-point to the true top, and the gap of 2.4 eV is HSE06's by our DFT code.", "As the Fermi level rises through the gap, the defect's charge seems to go from +1 to −1, then −2. (+1/−1) isn't settled: at a charge of 0, the search for a trapped electron found only one that has at most a quarter of its orbital on any one atom, and whose depth this method can't give. Whatever that state's energy, the charges +1 and −1 cross 2.04 eV above the valence-band top and 0.41 eV below the conduction-band bottom, so the donor level is at least that deep. The charge of −1 may not be stable at all, since the state at a charge of 0 may lie lower. (−1/−2) isn't settled, and came out 2.35 eV above the valence-band top and 0.10 eV below the conduction-band bottom.", "Counting from the valence-band top, the study from r²SCAN's energies, in the same gap, has (+1/−1) unsettled at 2.11 eV; (−1/−2) at 2.28 eV. Not all of that study's levels are settled.", "At a charge of +1, it has 3 N at 2.36 Å and 3 F at 2.92 Å, where Sr had 3 N at 2.57 Å and 3 F at 2.76 Å. At a charge of −1, it has 3 N at 2.35 Å, where Sr had 3 N at 2.57 Å and 3 F at 2.76 Å (of which 3 F are now 3.15 to 4.45 Å away), and 2 F atoms have moved 2.2 Å away from the defect's site. At a charge of −2, with one unpaired electron, it has 3 N at 2.37 Å, where Sr had 3 N at 2.57 Å and 3 F at 2.76 Å (of which 3 F are now 4.44 to 4.48 Å away), and 3 F atoms have moved 2.2 to 2.3 Å away from the defect's site.", "At a charge of −3 at least one starting structure didn't settle, or rearranged the whole cell, and is left out. Where La has a partly filled d or f shell, its levels are less sure, since its structures and spins are r²SCAN's, and a hybrid too can misplace such a shell. That near the conduction-band bottom, and at so high a charge, (−1/−2) may not lie in the gap at all, given the error of the correction for the cell's size.", "HSE06 often makes so wide a gap too narrow, by a few tenths of an eV or, in the widest, by over 2 eV, so levels may lie further from one edge or both than is given, and one just inside the true gap may be missed.", "Another form of this crystal is 2 meV per atom lower, so this one may be unstable to a distortion that this supercell can't hold."]}, "run_times": {"this_property": ["Our DFT code, r²SCAN single point (16 atoms, 3×3×3 k-mesh): 6 s on 4 vCPUs (AMD EPYC).", "Our DFT code, HSE06 single point with band energies (16 atoms, 3×3×3 k-mesh, bands at 2 k-points): 37 s on 16 vCPUs (AMD EPYC).", "Our DFT code, r²SCAN single point with band energies (16 atoms, 4×4×4 k-mesh, bands at 4 k-points): 9 s on 4 vCPUs (AMD EPYC).", "Our DFT code, r²SCAN DFPT Γ-point phonons, permittivity and Born charges with their ground state (16 atoms, 4×4×4 k-mesh, further k-points of its own for the field's response): 23 s on 16 vCPUs (AMD EPYC).", "pydefect, finite-size charge corrections, 28 runs: 2 to 3 s each on 4 vCPUs, summing to 67 s.", "Its runs, timed or not, include those on the perfect crystal, and the semilocal search for the defect's structures."]}}